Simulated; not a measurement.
{"title": "Electromigration barriers: the Cu vacancy on Cu(210)", "crystal": {"formula": "Cu", "structure": "fcc", "space group": "Fm-3m (225)", "r²SCAN conventional cell's edges in Å, and its angles": [3.576, 3.576, 3.576, 90.0, 90.0, 90.0]}, "face": "An ideal cut, bare and relaxed, with no search for a reconstruction.", "method": "Plane-wave PAW DFT, in a periodic slab of 96 atoms, 8.7 Å thick, with its lowest layers held, about 15 Å of vacuum and a dipole correction, at the perfect crystal's lattice at 0 K, with no spin–orbit coupling or zero-point energy. The learned potential PET-MAD proposed the starting structures, and gives none of the values. Structures and vibrations are r²SCAN's, without spin, with 0.25 eV of Gaussian smearing and k-points about 0.22 Å⁻¹ apart. Energies are single points on an interpolated mesh that is twice as fine, extrapolated from 0.15 eV of smearing to none, each with a search for lower electronic and magnetic states at 0.29 Å⁻¹. PBEsol and RPBE take those structures, scaled to their own volumes of the crystal. The smooth cutoff's middle is 450 eV in r²SCAN and 360 eV in the others. The vibrations of the saddle of hop 2, the saddle of hop 3 and the saddle of hop 6 were run separately, in 33 minutes on an H100, and aren't among its listed runs.", "lab_check": "This method missed its lab check. The main method differed from 11 measured barriers of a metal's own adatom, on faces of Al, Cu, Ir, Rh and W, by 22% on average (9 too high), and gave no value for 1 more. Our limit for passing is 20%. Vacancies, formation energies and compounds' faces are unchecked.", "our_tests": "In r²SCAN, on pure metals, larger slabs moved 47 defects' easiest barriers on average by 5% of their mean size (0.29 eV at most, and 8 by over 10%), their formation energies by 10% (0.22 eV, and 22), and 39 activation energies by 4% (0.28 eV, and 7). Denser k-points moved barriers and activation energies by under 1% on average, and δD's prefactor by up to twofold. Compounds' faces weren't tested so. A search can miss a lower form or route. ", "about": "As this defect travels it carries 1 Cu atom the other way. A migration barrier is the highest saddle of the lowest route found on which the defect advances without end, over the lowest form that has the same atoms, which needn't lie on that route. How much it carries depends on its number too, so the activation energy adds its formation energy, with atoms taken from or given to the bulk. δD is its number per area in equilibrium, with its vibrations' entropy, times its diffusion coefficient and an atom's volume, on a terrace with no steps or thermal expansion. Neither δD nor the activation energy is given where it forms for under 0.15 eV in this slab, since a face with so cheap a defect wouldn't stay as it was cut. Rates are from classical harmonic transition-state theory, with the forms in equilibrium with each other, and are poor for barriers under about 0.15 eV. All methods use r²SCAN's vibrations of all the free atoms, in which any mode under 0.5 THz counts as that, but for a saddle's unstable one. Diffusion is that of a walk on the listed hops. A hop with no prefactor of its own takes that of r²SCAN's limiting one, and a form with no vibrations of its own takes the entropy of r²SCAN's lowest. The walk's count of parallel paths can be threefold off. The temperatures stand for a working chip, an accelerated test and the hottest step in making its wiring, at zero pressure. The current's force isn't calculated here. Lengths are in Å, volumes in Å³, charges in e and moments in μB. Bader charges are rough, and are left out where the program found their basins unstable.", "search": {"about": "The potential tried hops of near atoms into an empty site, and of two in a chain where one alone fell back. The defect had to stay within about 5 Å across, with at most three further misplaced atoms or empty sites, and no deeper than 1.6 Å. That width left out its displaced neighbours. A second search, from another seed, went on from the first. It sought no saddle over 7 eV. r²SCAN screened the likely hops by single points, and refined the lowest routes by climbing-image elastic bands.", "on the potential": {"forms": 16, "elastic bands": 82}, "in r²SCAN": {"single points": 23, "relaxations": 4, "elastic bands": 6}}, "formation energy of its lowest form, eV": {"r²SCAN": 0.06, "PBEsol": 0.06, "RPBE": 0.03, "spread": "0.03 eV, or 50% of their mean size"}, "supercell": [[7.1513, -7.9954, 0.0], [7.1513, 7.9954, 0.0], [0.0, 0.0, 24.0]], "top layers of the clean face, in r²SCAN": {"Cu": {"mean Bader charge": -0.01}}, "forms, with energies over each method's lowest": [{"form": 1, "energy, eV": {"r²SCAN": 0.0, "PBEsol": 0.0, "RPBE": 0.0}, "in r²SCAN": {"parts": [{"part": "Cu vacancy", "site's depth under the top": 0.0, "neighbours": {"Cu": "1 at 2.33, 2 at 2.40, 2 at 2.49, 1 at 2.55"}, "neighbours in the perfect cell": {"Cu": "1 at 2.41, 2 at 2.43, 2 at 2.48, 1 at 2.51"}}], "structure": {"elements, in order": "Cu95", "positions": [[1.7878, 1.5991, 6.5], [0.0, 0.0, 7.2995], [3.5757, 2.3986, 8.0991], [1.7878, 0.7995, 8.8986], [8.9391, -4.7972, 9.6982], [5.3635, 1.5991, 6.5], [3.5757, 0.0, 7.2995], [7.1513, 2.3986, 8.0991], [5.3635, 0.7995, 8.8986], [5.3635, 3.1982, 9.6982], [7.1513, 5.5968, 6.5], [5.3635, 3.9977, 7.2995], [1.7878, -1.5991, 8.0991], [7.1513, 4.7972, 8.8986], [7.1513, 7.1959, 9.6982], [7.1513, -2.3986, 6.5], [5.3635, -3.9977, 7.2995], [8.9391, -1.5991, 8.0991], [7.1513, -3.1982, 8.8986], [7.1513, -0.7995, 9.6982], [8.9391, 1.5991, 6.5], [7.1513, 0.0, 7.2995], [10.727, 2.3986, 8.0991], [8.9391, 0.7995, 8.8986], [8.9391, 3.1982, 9.6982], [3.5757, -2.3986, 6.5], [8.9391, 3.9977, 7.2995], [5.3635, -1.5991, 8.0991], [3.5757, -3.1982, 8.8986], [3.5757, -0.7995, 9.6982], [10.727, -2.3986, 6.5], [8.9391, -3.9977, 7.2995], [12.5148, -1.5991, 8.0991], [10.727, -3.1982, 8.8986], [10.727, -0.7995, 9.6982], [12.5148, 1.5991, 6.5], [10.727, 0.0, 7.2995], [7.1513, -5.5968, 8.0991], [12.5148, 0.7995, 8.8986], [5.3635, -4.7972, 9.6982], [3.5783, 1.6038, 10.5025], [1.7876, 0.0072, 11.2983], [8.9402, -5.5776, 12.0937], [3.5725, 0.8276, 12.8863], [1.7977, 1.6109, 14.4888], [7.1539, -7.9682, 15.1535], [7.1486, 1.6038, 10.5023], [5.3636, 0.0105, 11.2969], [5.3634, 2.4285, 12.1104], [7.1548, 0.8274, 12.8863], [7.1219, 3.2026, 13.7418], [5.3634, 1.5806, 14.4489], [3.5791, 0.0208, 15.1589], [8.9354, 5.6001, 10.5054], [7.1433, 4.007, 11.3008], [7.1392, 6.4101, 12.0967], [8.9362, 4.8175, 12.8863], [1.7932, -0.8066, 13.734], [7.1608, 5.6073, 14.461], [3.6059, 3.2016, 13.7433], [8.943, -2.3956, 10.5054], [7.1525, -3.9878, 11.2975], [7.151, -1.5802, 12.0957], [8.9419, -3.1786, 12.8868], [8.9336, -0.806, 13.7337], [7.1467, -2.3951, 14.4892], [5.3637, -3.9784, 15.1605], [10.7262, 1.6036, 10.4994], [8.9392, 0.0074, 11.2981], [8.9382, 2.4181, 12.0933], [10.7251, 0.8227, 12.8818], [10.7342, 3.1805, 13.7316], [8.9289, 1.6116, 14.4885], [7.1479, 0.0207, 15.1582], [5.3635, -2.3944, 10.5016], [3.5746, -3.9876, 11.2977], [3.5763, -1.5797, 12.0957], [5.3636, -3.1788, 12.8834], [5.3635, -0.8216, 13.7361], [3.5806, -2.3953, 14.4895], [8.9537, 4.0185, 15.143], [5.363, 5.5972, 10.5081], [10.7346, -3.9891, 11.3016], [10.7383, -1.5855, 12.0969], [5.3633, 4.7939, 12.9513], [12.514, -0.8152, 13.7328], [10.7163, -2.3886, 14.462], [8.9232, -3.9789, 15.1454], [7.1519, -6.392, 10.4998], [12.5145, 0.0094, 11.2938], [5.3633, -5.5805, 12.0913], [7.1526, -7.1733, 12.882], [7.1434, -4.8156, 13.7316], [12.5144, 1.5992, 14.4872], [10.7235, 0.0271, 15.1534]]}}}, {"form": 2, "energy, eV": {"r²SCAN": 0.37, "PBEsol": 0.38, "RPBE": 0.27}, "in r²SCAN": {"parts": [{"part": "Cu vacancy", "site's depth under the top": 0.0}, {"part": "Cu vacancy", "site's depth under the top": 0.0}, {"part": "Cu adatom", "height over the top": 0.73, "straight beneath": "Cu, 7.8 down", "neighbours": {"Cu": "1 at 2.34, 4 at 2.45"}}], "the parts' distances from each other": [3.58, 2.58, 4.41]}}, {"form": 3, "energy, eV": {"r²SCAN": 0.57, "PBEsol": 0.59, "RPBE": 0.48}, "in r²SCAN": {"parts": [{"part": "Cu vacancy", "site's depth under the top": 0.0}], "other atoms far off any site, with that distance": [["Cu", 1.35], ["Cu", 1.35]]}}, {"form": 4, "energy, eV": {"r²SCAN": 0.67, "PBEsol": 0.7, "RPBE": 0.52}, "in r²SCAN": {"parts": [{"part": "Cu vacancy", "site's depth under the top": 0.0}, {"part": "Cu vacancy", "site's depth under the top": 0.0}, {"part": "Cu adatom", "height over the top": 0.68, "straight beneath": "Cu, 7.7 down", "neighbours": {"Cu": "1 at 2.33, 1 at 2.38, 1 at 2.43, 1 at 2.47"}}], "the parts' distances from each other": [4.38, 2.42, 2.57]}}], "hops, with energies likewise": [{"hop": 1, "from form": 1, "to form": 3, "moves": ["Cu goes 1.43 Å, from Cu's site to off the sites", "Cu goes 1.37 Å, from Cu's site to off the sites"], "saddle, eV": {"r²SCAN": 0.64, "PBEsol": 0.66, "RPBE": 0.54}, "r²SCAN Vineyard prefactor from form 1, THz": 32.0}, {"hop": 2, "from form": 2, "to form": 1, "moves": ["Cu goes 2.6 Å, from off the sites to Cu's site"], "saddle, eV": {"r²SCAN": 0.64, "PBEsol": 0.67, "RPBE": 0.54}, "r²SCAN Vineyard prefactor from form 1, THz": 7.0}, {"hop": 3, "from form": 2, "to form": 3, "moves": ["Cu goes 1.57 Å", "Cu goes 1.36 Å, from Cu's site to off the sites"], "saddle, eV": {"r²SCAN": 0.69, "PBEsol": 0.7, "RPBE": 0.57}, "r²SCAN Vineyard prefactor from form 1, THz": 14.0}, {"hop": 4, "from form": 4, "to form": 1, "moves": ["Cu goes 2.57 Å, from off the sites to Cu's site"], "saddle, eV": {"r²SCAN": 0.71, "PBEsol": 0.74, "RPBE": 0.56}, "r²SCAN Vineyard prefactor from form 1, THz": 12.0}, {"hop": 5, "from form": 1, "to form": 4, "moves": ["Cu goes 2.44 Å, from Cu's site to off the sites"], "saddle, eV": {"r²SCAN": 0.73, "PBEsol": 0.76, "RPBE": 0.6}, "r²SCAN Vineyard prefactor from form 1, THz": 4.5}, {"hop": 6, "from form": 1, "to form": 3, "moves": ["Cu goes 2.09 Å, from Cu's site to Cu's site", "Cu goes 1.43 Å, from Cu's site to off the sites", "Cu goes 1.43 Å, from Cu's site to off the sites"], "saddle, eV": {"r²SCAN": 0.79, "PBEsol": 0.82, "RPBE": 0.69}, "r²SCAN Vineyard prefactor from form 1, THz": 60.0}], "directions": {"along [001]": {"the hops in one period of r²SCAN's route, each in some orientation and sense": [1, 1], "limiting hop": {"r²SCAN": 1, "PBEsol": 1, "RPBE": 1}, "migration barrier, eV": {"r²SCAN": 0.64, "PBEsol": 0.66, "RPBE": 0.54, "spread": "0.11 eV, or 19% of their mean size"}, "rates": {"r²SCAN unstable mode, i THz": 1.8, "r²SCAN Vineyard prefactor from form 1, in the fixed cell, THz": 32.0, "log10 of the passages over one such saddle each way, per second, over the number of defects in the lowest form": {"100 °C": {"r²SCAN": 4.9, "PBEsol": 4.7, "RPBE": 6.2, "spread": 1.5}, "300 °C": {"r²SCAN": 7.9, "PBEsol": 7.7, "RPBE": 8.8, "spread": 1.1}, "400 °C": {"r²SCAN": 8.7, "PBEsol": 8.6, "RPBE": 9.5, "spread": 0.9}}}, "log10 of the defect's own diffusion coefficient at 300 °C, in cm²/s": {"r²SCAN": -7.3, "PBEsol": -7.4, "RPBE": -6.4}, "limiting saddle, in r²SCAN": {"moving atoms": [{"element": "Cu", "off the straight line": 0.04, "neighbours": {"Cu": "1 at 2.32, 1 at 2.39, 1 at 2.43, 1 at 2.53, 1 at 2.61"}, "Bader charge": -0.0}, {"element": "Cu", "off the straight line": 0.03, "neighbours": {"Cu": "1 at 2.36, 1 at 2.39, 1 at 2.40, 1 at 2.50, 1 at 2.56, 1 at 2.66"}, "Bader charge": -0.01}], "structure": {"elements, in order": "Cu95", "positions": [[1.7878, 1.5991, 6.5], [0.0, 0.0, 7.2995], [3.5757, 2.3986, 8.0991], [1.7878, 0.7995, 8.8986], [8.9391, -4.7972, 9.6982], [5.3635, 1.5991, 6.5], [3.5757, 0.0, 7.2995], [7.1513, 2.3986, 8.0991], [5.3635, 0.7995, 8.8986], [5.3635, 3.1982, 9.6982], [7.1513, 5.5968, 6.5], [5.3635, 3.9977, 7.2995], [1.7878, -1.5991, 8.0991], [7.1513, 4.7972, 8.8986], [7.1513, 7.1959, 9.6982], [7.1513, -2.3986, 6.5], [5.3635, -3.9977, 7.2995], [8.9391, -1.5991, 8.0991], [7.1513, -3.1982, 8.8986], [7.1513, -0.7995, 9.6982], [8.9391, 1.5991, 6.5], [7.1513, 0.0, 7.2995], [10.727, 2.3986, 8.0991], [8.9391, 0.7995, 8.8986], [8.9391, 3.1982, 9.6982], [3.5757, -2.3986, 6.5], [8.9391, 3.9977, 7.2995], [5.3635, -1.5991, 8.0991], [3.5757, -3.1982, 8.8986], [3.5757, -0.7995, 9.6982], [10.727, -2.3986, 6.5], [8.9391, -3.9977, 7.2995], [12.5148, -1.5991, 8.0991], [10.727, -3.1982, 8.8986], [10.727, -0.7995, 9.6982], [12.5148, 1.5991, 6.5], [10.727, 0.0, 7.2995], [7.1513, -5.5968, 8.0991], [12.5148, 0.7995, 8.8986], [5.3635, -4.7972, 9.6982], [3.574, 1.5945, 10.5074], [1.7827, -0.0116, 11.3198], [8.9414, -5.5909, 12.104], [3.5797, 0.8202, 12.8944], [1.7552, 1.5446, 14.4956], [7.1305, -8.2453, 15.1115], [7.1511, 1.6065, 10.4985], [5.3749, 0.0152, 11.2956], [5.3701, 2.421, 12.1091], [7.1652, 0.8587, 12.8939], [7.1436, 3.3119, 13.7801], [5.4012, 1.6073, 14.4595], [3.6067, 0.0248, 15.1565], [8.9343, 5.6032, 10.5006], [7.143, 4.0107, 11.2958], [7.1349, 6.3813, 12.1481], [8.9804, 4.7965, 12.8287], [1.8238, -0.8826, 13.7472], [6.2365, 5.4136, 14.9273], [3.6014, 3.1731, 13.7588], [8.9357, -2.3946, 10.5004], [7.1586, -3.9919, 11.2986], [7.1643, -1.5752, 12.0966], [8.9582, -3.1787, 12.8943], [8.9445, -0.8071, 13.7383], [7.1633, -2.3996, 14.4853], [5.4099, -4.0051, 15.1519], [10.7247, 1.6046, 10.5019], [8.9337, 0.0198, 11.2952], [8.9288, 2.4347, 12.1026], [10.6988, 0.867, 12.893], [10.674, 3.2206, 13.804], [8.8987, 1.6416, 14.4851], [7.1653, 0.0141, 15.1648], [5.3731, -2.3948, 10.5011], [3.5956, -3.9995, 11.2919], [3.6012, -1.5821, 12.0837], [5.3794, -3.1841, 12.8848], [5.3986, -0.7977, 13.7204], [3.6621, -2.3811, 14.4861], [8.5644, 4.924, 15.1103], [5.3623, 5.6039, 10.5028], [10.7121, -4.0027, 11.2829], [10.7051, -1.576, 12.0774], [5.3041, 4.7748, 12.8585], [12.4387, -0.7739, 13.6618], [10.7689, -2.4084, 14.4905], [8.9292, -4.0041, 15.1421], [7.154, -6.3948, 10.51], [12.5123, 0.0125, 11.2934], [5.3621, -5.5828, 12.1119], [7.1569, -7.2058, 12.9], [7.164, -4.8271, 13.7127], [12.5448, 1.582, 14.4954], [10.7079, 0.0447, 15.1601]]}}}, "across [001]": {"the hops in one period of r²SCAN's route, each in some orientation and sense": [5, 4], "limiting hop": {"r²SCAN": 5, "PBEsol": 5, "RPBE": 5}, "migration barrier, eV": {"r²SCAN": 0.73, "PBEsol": 0.76, "RPBE": 0.6, "spread": "0.17 eV, or 24% of their mean size"}, "rates": {"r²SCAN unstable mode, i THz": 1.6, "r²SCAN Vineyard prefactor from form 1, in the fixed cell, THz": 4.5, "log10 of the passages over one such saddle each way, per second, over the number of defects in the lowest form": {"100 °C": {"r²SCAN": 2.8, "PBEsol": 2.3, "RPBE": 4.6, "spread": 2.3}, "300 °C": {"r²SCAN": 6.2, "PBEsol": 5.9, "RPBE": 7.4, "spread": 1.5}, "400 °C": {"r²SCAN": 7.2, "PBEsol": 6.9, "RPBE": 8.2, "spread": 1.3}}}, "log10 of the defect's own diffusion coefficient at 300 °C, in cm²/s": {"r²SCAN": -7.8, "PBEsol": -8.1, "RPBE": -6.8}, "limiting saddle, in r²SCAN": {"moving atoms": [{"element": "Cu", "off the straight line": 0.04, "neighbours": {"Cu": "1 at 2.28, 1 at 2.33, 1 at 2.43, 1 at 2.64, 1 at 2.92"}, "Bader charge": 0.02}], "structure": {"elements, in order": "Cu95", "positions": [[1.7878, 1.5991, 6.5], [0.0, 0.0, 7.2995], [3.5757, 2.3986, 8.0991], [1.7878, 0.7995, 8.8986], [8.9391, -4.7972, 9.6982], [5.3635, 1.5991, 6.5], [3.5757, 0.0, 7.2995], [7.1513, 2.3986, 8.0991], [5.3635, 0.7995, 8.8986], [5.3635, 3.1982, 9.6982], [7.1513, 5.5968, 6.5], [5.3635, 3.9977, 7.2995], [1.7878, -1.5991, 8.0991], [7.1513, 4.7972, 8.8986], [7.1513, 7.1959, 9.6982], [7.1513, -2.3986, 6.5], [5.3635, -3.9977, 7.2995], [8.9391, -1.5991, 8.0991], [7.1513, -3.1982, 8.8986], [7.1513, -0.7995, 9.6982], [8.9391, 1.5991, 6.5], [7.1513, 0.0, 7.2995], [10.727, 2.3986, 8.0991], [8.9391, 0.7995, 8.8986], [8.9391, 3.1982, 9.6982], [3.5757, -2.3986, 6.5], [8.9391, 3.9977, 7.2995], [5.3635, -1.5991, 8.0991], [3.5757, -3.1982, 8.8986], [3.5757, -0.7995, 9.6982], [10.727, -2.3986, 6.5], [8.9391, -3.9977, 7.2995], [12.5148, -1.5991, 8.0991], [10.727, -3.1982, 8.8986], [10.727, -0.7995, 9.6982], [12.5148, 1.5991, 6.5], [10.727, 0.0, 7.2995], [7.1513, -5.5968, 8.0991], [12.5148, 0.7995, 8.8986], [5.3635, -4.7972, 9.6982], [3.5791, 1.5876, 10.5381], [1.7938, 0.0116, 11.3311], [8.9316, -5.5907, 12.0844], [3.5762, 0.7961, 13.056], [1.5564, 1.5856, 14.4117], [7.0611, -8.0318, 15.1538], [7.1511, 1.5998, 10.5001], [5.3596, 0.0117, 11.3279], [5.3737, 2.4119, 12.1007], [7.202, 0.8067, 12.8682], [7.1795, 3.2264, 13.6888], [5.5399, 1.6058, 14.4237], [3.5168, 1.5692, 15.5765], [8.9426, 5.6107, 10.503], [7.1516, 4.0088, 11.2883], [7.1315, 6.3987, 12.0891], [8.9489, 4.838, 12.8783], [1.7945, -0.7999, 13.7698], [7.156, 5.595, 14.45], [3.6349, 3.1741, 13.7567], [8.9452, -2.4033, 10.5055], [7.1467, -3.9828, 11.2886], [7.1616, -1.5884, 12.1005], [8.9467, -3.208, 12.8989], [8.9642, -0.8238, 13.7121], [7.1872, -2.4144, 14.503], [5.3547, -3.9579, 15.1615], [10.7258, 1.608, 10.4904], [8.9524, 0.0007, 11.2851], [8.9587, 2.4214, 12.0791], [10.7294, 0.8195, 12.875], [10.7398, 3.1819, 13.7262], [8.9445, 1.6167, 14.4834], [7.2249, -0.0153, 15.1594], [5.3604, -2.3839, 10.5016], [3.5771, -3.9693, 11.2916], [3.5787, -1.5452, 12.1209], [5.3585, -3.1476, 12.8843], [5.368, -0.805, 13.782], [3.5806, -2.3952, 14.4543], [8.9678, 4.0306, 15.1402], [5.3578, 5.5898, 10.5022], [10.7323, -4.0094, 11.3135], [10.7324, -1.608, 12.0903], [5.3607, 4.7749, 12.9413], [12.4787, -0.8461, 13.7096], [10.7035, -2.4183, 14.4698], [8.9514, -4.1051, 15.1633], [7.1485, -6.3943, 10.4931], [12.4968, 0.0001, 11.2761], [5.3449, -5.5725, 12.0755], [7.0858, -7.2026, 12.8483], [7.0929, -4.7744, 13.685], [12.5103, 1.6059, 14.483], [10.7281, 0.0186, 15.1527]]}}}}, "repeated in a wider and thicker slab of 180 sites, with no vibrations": {"formation energy, eV": {"r²SCAN": 0.03, "PBEsol": 0.04, "RPBE": 0.01}, "migration barrier, eV": {"along [001]": {"r²SCAN": 0.62, "PBEsol": 0.64, "RPBE": 0.53}, "across [001]": {"r²SCAN": 0.72, "PBEsol": 0.76, "RPBE": 0.59}}}, "for reference, copper's vacancy on (111), calculated alike": {"migration barrier, eV": {"r²SCAN": 0.74, "PBEsol": 0.75, "RPBE": 0.63}, "activation energy, with its formation, eV": {"r²SCAN": 1.61, "PBEsol": 1.68, "RPBE": 1.35}}, "doubts": ["Some of these results are doubtful; see the notes after them."], "notes_on_the_results": {"doubts": ["In r²SCAN the Cu adatom on (210) forms for under 0.15 eV in the larger slab, so in equilibrium this face wouldn't stay as it was cut.", "In r²SCAN the Cu vacancy on (210) forms for under 0.15 eV in the larger slab, so in equilibrium this face wouldn't stay as it was cut."]}, "run_times": ["r²SCAN relaxation of the crystal, and its stresses in each functional, in the DFT code (1 atoms): 13 s on 16 vCPUs (AMD EPYC).", "r²SCAN relaxation of the clean face in the DFT code, 2 runs (12 to 15 atoms): 20 to 53 s each on 16 vCPUs (AMD EPYC, Intel Xeon).", "r²SCAN relaxation, 2 runs (96 to 180 atoms): 76 to 109 s each on 16 vCPUs (AMD EPYC).", "r²SCAN single point, with a search for lower electronic states, in the DFT code (96 atoms): 584 s on 16 vCPUs (Intel Xeon).", "PBEsol single point, with a search for lower electronic states, in the DFT code (96 atoms): 309 s on 16 vCPUs (AMD EPYC).", "RPBE single point, with a search for lower electronic states, in the DFT code (96 atoms): 902 s on 16 vCPUs (Intel Xeon).", "r²SCAN vibrations in the DFT code (96 atoms): 2,152 s on 16 vCPUs (Intel Xeon).", "search for forms and paths on a learned potential, 3 runs (95 to 179 atoms): 585 to 861 s each on 16 vCPUs (AMD EPYC, Intel Xeon).", "r²SCAN single points on proposed structures in the DFT code, 4 runs (95 atoms): 231 to 388 s each on 16 vCPUs (AMD EPYC, Intel Xeon).", "r²SCAN relaxation, 9 runs (95 to 179 atoms): 10 to 16 s each on one H100.", "r²SCAN climbing-image elastic band in the DFT code, 13 runs (95 to 179 atoms): 25 to 54 s each on one H100.", "r²SCAN single point, with a search for lower electronic states, in the DFT code, 21 runs (95 to 180 atoms): 24 to 38 s each on one H100.", "PBEsol single point, with a search for lower electronic states, in the DFT code, 21 runs (95 to 180 atoms): 15 to 27 s each on one H100.", "RPBE single point, with a search for lower electronic states, in the DFT code, 21 runs (95 to 180 atoms): 16 to 28 s each on one H100.", "r²SCAN vibrations, for some of the atoms, in the DFT code, 9 runs (95 atoms): 4,487 to 18,342 s each on 16 vCPUs (AMD EPYC, Intel Xeon).", "r²SCAN vibrations, for some of the atoms, in the DFT code, 6 runs (95 atoms): 102 to 211 s each on one H100.", "r²SCAN single point, with a search for lower electronic states, in the DFT code, in which at least one calculation stopped for want of memory (180 atoms): 545 s on 16 vCPUs (Intel Xeon).", "r²SCAN single points on proposed structures in the DFT code, 5 runs (95 to 179 atoms): 12 to 26 s each on one H100."]}